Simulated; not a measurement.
{"film": "amorphous Ga–Zn oxide (Ga:Zn = 5:1)", "defect": "one added H", "method": "Plane-wave PAW DFT in VASP 6.6.1, with the potentials In_d, Ga_d_GW, Zn, O and H, at 450 eV, in a periodic amorphous cell of about 72 metal atoms, made self-consistent at the one k-point (¼, ¼, ¼). Each run begins with a rough one in PBEsol, which in a charged cell gives a BRMIX warning, as it starts from neutral atoms. Every run is a single point at a structure that r²SCAN relaxed in our DFT code, in a cell that a learned potential had quenched. A defect's structure is a minimum from a search about one site. It needn't be the lowest there, nor its charge the stable one. The cell has one defect for about 100 O, and a uniform background cancels any charge. Its O are matched to the perfect film's by the least movement, which also names any vacant site, and a distance from the defect is from the nearest of that site and its H. r²SCAN and LAK are meta-GGAs, and HSE06 is a screened hybrid. A quadrupole coupling, as NMR sees it, is C_Q = eQV_zz/h, where V_zz is the largest principal value in size of the electric field gradient at the nucleus, with the atoms at rest and no spin. η is that tensor's asymmetry, from 0 to 1, and near 1 the sign of C_Q means little. Q is 2.85783 for ²H, −25.58 for ¹⁷O, 772 for ¹¹⁵In, 107 for ⁷¹Ga and 122 for ⁶⁷Zn, in mb (Pyykkö, Mol. Phys. 116, 1328, 2018), the last good to 8%. The cores are frozen, so their polarisation is left out. The atoms described are any H, any hydroxyl's O, the nearest metal to any H on metal and, where electrons are trapped, the nearby metal or pair of metals whose spheres gain most s electrons in r²SCAN. Beside an H, those must also match the metals that hold the electrons in our DFT code. If that leaves no O or no metal, the most changed one is added, which is that within 4 Å whose 1s level the defect moves most, up or down. In, Ga and Zn count as bonded to O within 2.65, 2.35 and 2.5 Å, and to H within 2.45, 2.2 and 2.25, and H to O within 1.3.", "film's_making": "The film is modelled by 8 cubic, periodic and stoichiometric cells of 174 atoms, with no surface and no hydrogen of their own. A learned potential cooled each from a melt, at 10 K/ps from 1,900 to 700 K, at no pressure. r²SCAN relaxed the cells to zero pressure, though a cube keeps a shear stress of about 1 GPa, and aged them: it put a vacancy (neutral, and +2) or a proton at each O, or a hydride beside each metal atom, relaxed, undid that and relaxed again, and kept any form that was over 0.04 eV lower with no O–O or metal–metal bond. A wider search can still find lower ones. A sputtered or ALD film isn't made so, and its structure may differ.", "known_errors": "Against PySCF's r²SCAN with all electrons in 11 small molecules, the gradients at In, Ga and Zn were on average 10 to 12% too small with the usual potentials, and 2 to 4% with semicore ones, which free the next s and p shells. With either they were about 4% too small at O, and 3% too large at H. In four cells of amorphous InGaZnO₄, semicore potentials raised In's by 10%, Ga's by 9% and Zn's by 4%. No value here is corrected for that. In five defects' cells with the usual potentials, a cutoff of 600 eV or four k-points moved an element's in r²SCAN by under 1% on average. No larger cell was tried, and no second code has repeated a film.", "lab_check": "Against seven measured couplings of Zn, Ga and O in crystalline oxides and hydroxides, r²SCAN's median miss was 20%, which misses our bar of 15%, LAK's 20% and HSE06's 18%. r²SCAN's were 20 to 26% too small at three Ga, 43% at the one Zn, and up to 17% too large at three O. With semicore potentials, which we tried afterwards, its median miss was 18%. We found none at In or H, or in a film.", "series": "Quadrupole couplings: added H atoms in amorphous Ga–Zn oxide (Ga:Zn = 5:1)", "cell": {"name": "cell 1, site 136", "atoms_with_no_defect": "Ga60 Zn12 O102", "side_Å": 12.77, "film's_density_g/cm³": 5.2}, "charge": "+1", "hydrogen_is": "a hydroxyl", "atoms_within_4_Å_of_the_defect_or_described_below,_by_their_numbers_in_this_cell,_xyz_in_Å": "H 174: 0.00 0.00 0.00; O 127: 0.29 0.53 0.78; O 89: 0.12 -0.99 -1.48; Ga 10: 1.76 -0.30 1.54; Ga 9: -0.92 1.66 1.72; Ga 8: -1.70 -0.94 -1.72; O 136: -2.61 -0.24 -0.25; Ga 35: 1.09 0.30 -2.55; O 120: -0.38 1.59 -2.34; O 156: -1.37 -2.10 1.38; O 85: 2.29 1.18 -1.46; O 86: 2.84 -1.06 0.29; O 113: -0.58 3.09 0.49; O 146: 0.94 -1.32 2.82; O 106: -1.53 0.34 2.97; Ga 52: -0.25 3.11 -1.32; Ga 4: 1.41 -2.44 -1.89; Ga 25: -1.01 -1.44 3.16; O 144: 2.62 1.26 2.24; Ga 20: -3.10 -1.98 0.49; O 133: -2.35 -2.64 -1.26; O 134: -2.90 1.90 1.50; O 124: 0.62 -3.72 -0.41; Ga 46: -0.44 -3.63 1.10; Ga 6: 3.76 0.17 -0.82; O 168: 2.33 -1.16 -2.85; Ga 34: -3.72 1.19 -0.04; O 93: -2.32 -0.05 -3.23", "about_this_form": ["The film doesn't go back once this defect is undone, so its changes include a lasting rearrangement."], "nuclei": [{"nucleus": "²H of atom 174", "is": "a hydroxyl's H", "neighbours_(and_how_many_O_each_metal_has)": "nearest O at 0.983 and 1.78 Å; its O has Ga at 1.86 Å (4 O), Ga at 1.90 Å (5 O)", "C_Q_MHz": {"r²SCAN": 0.238, "LAK": 0.238, "HSE06": 0.239}, "η": {"r²SCAN": 0.11, "LAK": 0.11, "HSE06": 0.11}}, {"nucleus": "¹⁷O of atom 127", "is": "a hydroxyl's O", "neighbours_(and_how_many_O_each_metal_has)": "Ga at 1.86 Å (4 O), Ga at 1.90 Å (5 O); H at 0.983 Å", "from_the_defect_Å": 0.98, "in_the_perfect_film": "Ga at 1.84 Å (4 O), Ga at 1.88 Å (5 O), Ga at 1.94 Å (4 O)", "moved_from_there_Å": 0.27, "in_the_perfect_film_in_r²SCAN": {"C_Q_MHz": 6.72, "η": 0.22}, "C_Q_MHz": {"r²SCAN": 7.9, "LAK": 7.67, "HSE06": 8.03}, "η": {"r²SCAN": 0.49, "LAK": 0.57, "HSE06": 0.48}}, {"nucleus": "⁷¹Ga of atom 4", "is": "the most changed metal within 4 Å", "neighbours": "O at 1.84, 1.86, 1.99, 2.01 and 2.11 Å; nearest metal Ga at 2.83 Å", "from_the_defect_Å": 3.4, "in_the_perfect_film": "O at 1.85, 1.86, 1.88, 2.00 and 2.13 Å; nearest metal Ga at 2.81 Å", "moved_from_there_Å": 0.16, "in_the_perfect_film_in_r²SCAN": {"C_Q_MHz": 12.8, "η": 0.66}, "C_Q_MHz": {"r²SCAN": -17.2, "LAK": -17.3, "HSE06": -18.0}, "η": {"r²SCAN": 0.84, "LAK": 0.83, "HSE06": 0.82}}], "other_atoms_within_4_Å": {"columns": "the atom (and its neighbours), its distance from the defect in Å, C_Q in MHz in the perfect film in r²SCAN, the same here in r²SCAN, LAK and HSE06, and η here in r²SCAN", "rows": ["O 89 (Ga3) 1.78 5.76 -3.82 -3.65 -3.92 0.77", "Ga 10 (4 O) 2.36 21.2 -18.2 -18.4 -19.0 0.69", "Ga 9 (5 O) 2.56 21.1 18.2 -18.3 18.8 1.00", "Ga 8 (4 O) 2.60 -20.0 14.6 14.6 15.1 0.17", "O 136 (Ga3) 2.64 6.92 5.07 4.78 5.25 0.39", "Ga 35 (5 O) 2.79 14.9 17.3 17.3 18.0 0.10", "O 120 (Ga3) 2.86 5.33 4.45 4.15 4.65 0.79", "O 156 (Ga3) 2.86 5.87 6.28 5.96 6.43 0.29", "O 85 (Ga3) 2.96 4.84 4.62 4.30 4.81 0.45", "O 86 (Ga2Zn) 3.04 5.27 4.71 4.43 4.91 0.62", "O 113 (Ga3) 3.18 5.84 6.26 5.85 6.45 0.50", "O 146 (Ga3) 3.25 4.25 4.28 3.96 4.49 0.87", "O 106 (Ga3) 3.36 4.84 4.85 4.52 5.06 0.53", "Ga 52 (4 O) 3.39 -8.0 -10.6 -10.6 -10.9 0.75", "Ga 25 (5 O) 3.61 15.1 14.9 15.0 15.3 0.49", "O 144 (Ga3) 3.67 5.62 5.63 5.21 5.86 0.60", "Ga 20 (5 O) 3.71 -10.9 23.4 23.7 23.8 0.35", "O 133 (Ga2Zn, was GaZn2) 3.75 5.38 3.49 3.38 3.60 0.19", "O 134 (Ga3Zn) 3.78 -1.66 -1.67 -1.61 -1.72 0.67", "O 124 (Ga3Zn) 3.79 4.03 -3.98 -3.74 -4.16 0.89", "Ga 46 (4 O) 3.82 22.8 21.5 21.6 22.1 0.62", "Ga 6 (5 O) 3.85 24.6 25.9 26.1 26.7 0.27", "O 168 (Ga2Zn) 3.86 3.04 3.58 3.35 3.71 0.65", "Ga 34 (4 O) 3.91 -16.3 -14.7 -14.7 -15.3 0.93", "O 93 (Ga3, was Ga2) 3.97 5.57 6.47 6.04 6.67 0.34"]}, "run_times": ["r²SCAN ground state, with core levels and field gradients, in VASP, 2 runs (174 to 175 atoms): 551 to 562 s each on 16 vCPUs (AMD EPYC, Intel Xeon).", "LAK ground state, with core levels and field gradients, in VASP (175 atoms): 934 s on 16 vCPUs (AMD EPYC).", "HSE06 ground state, with core levels and field gradients, in VASP (175 atoms): 4,160 s on 16 vCPUs (AMD EPYC)."]}